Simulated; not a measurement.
{"formula": "SrLuCuS3", "space_group": "Cmcm", "property": "large polarons", "method": {"name": "r²SCAN, by Fröhlich's model and Feynman's solution of it, from the band masses, the Born charges and the vibrations at Γ", "program": "dft", "known_error": "In our tests on six simple semiconductors and halides, the electrons' coupling lay within 20% of the value that follows from measurements in five (listed by Devreese, arXiv:cond-mat/0004497) and was half of it in CuCl (whose measured phonon we took from memory), and holes, edges of d or f bands and compounds of Pb, Bi or Po weren't tested."}, "notes": ["Masses are in electron masses, at the polar phonons' energy from each band edge, and α is the Fröhlich coupling. The model leaves out short-range forces, which can trap a carrier whatever its α.", "Here k is in the reciprocal vectors of the cell that is given.", "The remaining notes are on the crystal's structure and ground state.", "r²SCAN puts Cu's and Ag's filled d levels too high, so such a compound's gap is typically 0.6 to 1.1 eV too narrow, and can close."], "structure": {"cell": {"a": 3.889, "b": 12.977, "c": 10.01}, "sites": [["Sr", "4c", 0, 0.2518, 0.25], ["Lu", "4a", 0, 0, 0], ["Cu", "4c", 0, 0.5283, 0.25], ["S", "4c", 0, 0.9256, 0.25], ["S", "8f", 0, 0.3653, 0.5648]], "relaxed_in": "r²SCAN", "starting_structure": "a measured one from the Crystallography Open Database"}, "values": {"electron_frohlich_coupling": 1.62, "electron_polaron_binding_meV": 51, "electron_polaron_mass_m_e": 0.8, "hole_frohlich_coupling": 1.95, "hole_polaron_binding_meV": 62, "hole_polaron_mass_m_e": 1.2, "mean_longitudinal_polar_phonon_meV": 31}, "ground_state": {"method": "r²SCAN", "program": "dft", "energy_above_hull_meV_per_atom": 0, "magnetic_order": "none"}, "notes_on_the_results": {"notes": ["ε∞ is 6.05 and ε₀ is 14.6, and 1/ε∞ − 1/ε₀, as a mean over directions, is 0.0962. The longitudinal polar modes that screen most lie between 18 and 37 meV.", "Electrons, at the zone-boundary point k = (0, 1, 0): the conductivity mass is 0.58, and α uses ⟨√m⟩² = 0.62. Summed over the polar modes, α is 1.62, and with a mean phonon of 31 meV the length √(ħ/2mω) is 14.2 Å. The polaron is bound by 51.2 meV, and its mass is 0.80.", "Holes, at Γ: the conductivity mass is 0.74, and α uses ⟨√m⟩² = 0.88. Summed over the polar modes, α is 1.95, and with a mean phonon of 31 meV the length √(ħ/2mω) is 11.8 Å. The polaron is bound by 61.6 meV, and its mass is 1.2. With the band's anisotropy, the coupling is taken to add to the polaron's mass as α = 2.41 would in a round band. By direction and band, the masses run from about 0.31 to 1.8 or more, so one mass stands for them only roughly.", "The remaining notes are on the crystal's structure and ground state.", "An estimate puts this formula's other structure higher. It rests on a stored DFT result in the DFT code's r²SCAN+rVV10, shifted by a fit to the scale of the DFT code's r²SCAN. Only the shift depends on a structure that a learned potential relaxed."]}, "run_times": {"this_property": ["r²SCAN DFPT Γ-point phonons, permittivity and Born charges with their ground state (12 atoms, 81 k-points, further k-points of its own for the field's response): 51 s on 16 vCPUs (AMD EPYC).", "r²SCAN single point with band energies, 2 runs (12 atoms, 48 k-points, bands at 56 k-points): 27 s each on 4 vCPUs (AMD EPYC).", "Together these used 17 vCPU-minutes."]}}